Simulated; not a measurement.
{"material": "amorphous Hf₈₀Al₂₀ oxynitride with 50% N", "nominal_atomic_percent": {"Al": 7.94, "Hf": 31.75, "N": 30.16, "O": 30.16}, "how_its_cells_were_made": "The learned potential PET-MAD-S 1.6 cooled 6 melts of about 99 atoms (starting temperature 3900 to 4500 K) at 86 to 99 K/ps, with its pressure corrected to DFT's, to 45% of their starting temperature, and then to 300 K in a few ps. VASP, in r²SCAN+rVV10 without spin, then relaxed each glass's atoms and volume at 0 K. Springs kept the hot anions from pairing. So fast a quench leaves more disorder than a real glass has, and the composition may really crystallise or unmix.", "cells": 6, "density": {"method": "The volume that VASP's r²SCAN+rVV10 gave after the learned potential's quench.", "known_error": "It was 4% from the measured density (root mean square) in 45 oxide glasses and dense films.", "g_per_cm3": 9.02}, "thermal_conductivity": {"method": "Calculated by the harmonic theory of Allen and Feldman, in r²SCAN+rVV10 without spin, by our plane-wave PAW DFT code. That relaxed each cell's atoms again at its volume, to 0.003 eV/Å, and found its force constants by perturbation theory, at 500 eV and Γ. They were interpolated to 4×4×4 wavevectors, with the long-ranged forces of the Born charges. A mode's diffusivity sums its couplings to the others by the heat flux, and we gave that sum's delta function a Gaussian's standard deviation of 1.2 to 1.3 meV, which is four spacings of the lower half of the modes. The modes have Bose–Einstein statistics, and the structure is frozen at every temperature. Anharmonicity, the long free paths of sound waves, any electrons' heat and a film's interfaces are left out.", "known_error": "It usually reads low, and it failed its check on films. For about 55 bulk oxide glasses at room temperature, it gave a median 0.8 of the measured value, and 0.65 to 1.1 for eight in ten. About a quarter of those were measured as diffusivities, which we multiplied by our own heat capacities. For 19 oxide and nitride films the median was 0.8 too, but that range was 0.5 to 1.6, and it predicted the changes between one laboratory's films no better than assuming none. In–Zn and In–Ga–Zn oxides read 0.45 to 0.75, and no oxide of Hf or Zr could be checked. Other temperatures are nearly unchecked, and the cold values can be much lower still, as Si₃N₄'s was at 100 K.", "numerical_tests": "In tests on three to fourteen oxide cells each, other k-points, a higher cutoff or HSE06 moved the value at 300 K by under 2%. Twice the atoms moved Al₂O₃'s by 2%, and SiO₂'s by −1 ± 8%. VASP's force constants, with our own sum, agreed within 3% in two cells.", "at_300_k_w_per_m_k": 0.784, "its_standard_error_over_the_cells": 0.01, "by_cell_at_300_k_w_per_m_k": {"1": 0.78, "2": 0.762, "3": 0.81, "4": 0.816, "5": 0.759, "6": 0.777}, "thermal_diffusivity_at_300_k_mm2_per_s": 0.322, "by_temperature_w_per_m_k": {"100 K": 0.38, "150 K": 0.519, "200 K": 0.633, "250 K": 0.719, "300 K": 0.784, "400 K": 0.867, "500 K": 0.915, "600 K": 0.944}}, "minimum_thermal_conductivity": {"method": "Cahill and Pohl's formula, for comparison, with the speeds of sound from Voigt's averages of VASP's r²SCAN+rVV10 elastic constants. For those a learned potential proposed how the ions follow a strain.", "known_error": "For about 75 oxides and nitrides, the value at 300 K was a median 1.0 times the measured one, and 0.7 to 1.6 for eight in ten. Such cells' Young's moduli average about a fifth under the measured ones, so the speeds are probably a tenth low.", "longitudinal_and_transverse_speeds_km_per_s": [5.12, 2.69], "at_300_k_w_per_m_k": 0.97, "at_high_temperature_w_per_m_k": 1.1}, "thermodynamics": {"method": "Our harmonic sums over the same r²SCAN+rVV10 modes of our DFT code, at constant volume.", "known_error": "They weren't checked against measurements. They leave out anharmonicity, expansion, the glass transition and the configurational entropy.", "heat_capacity_j_per_g_k": {"100 K": 0.113, "150 K": 0.166, "200 K": 0.21, "250 K": 0.244, "300 K": 0.27, "400 K": 0.304, "500 K": 0.323, "600 K": 0.336}, "vibrational_entropy_at_300_k_j_per_k_and_mole_of_atoms": 19.5, "zero_point_energy_mev_per_atom": 71.8}, "vibrations": {"method": "Our sums over the same harmonic r²SCAN+rVV10 modes and Allen–Feldman diffusivities of our DFT code, with the cells pooled. A participation ratio is 1 where all atoms share a mode's energy equally.", "known_error": "They weren't checked against measurements. In four cells of various glasses, VASP's wavenumbers agreed within about 5 cm⁻¹ (root mean square). So small a cell describes the lowest band poorly, and overstates a localised mode's participation ratio.", "columns": ["per cent of the modes", "their mean diffusivity in mm²/s", "per cent of the conductivity at 300 K", "their mean participation ratio at Γ", "per cent of the infrared intensity at Γ, by the Born charges of every cell"], "by_wavenumber_per_cm": {"0 to 50": [1.5, 0.934, 6.0, 0.18, 0.1], "50 to 100": [8.3, 0.458, 15.9, 0.22, 0.7], "100 to 150": [10.9, 0.356, 16.0, 0.24, 1.4], "150 to 200": [8.4, 0.307, 10.4, 0.28, 2.4], "200 to 250": [7.0, 0.218, 5.9, 0.3, 5.0], "250 to 300": [5.5, 0.232, 4.7, 0.29, 8.8], "300 to 350": [5.9, 0.273, 5.5, 0.31, 9.4], "350 to 400": [6.2, 0.293, 5.9, 0.31, 11.4], "400 to 450": [6.5, 0.32, 6.3, 0.32, 11.5], "450 to 500": [6.7, 0.312, 5.9, 0.3, 10.2], "500 to 550": [6.5, 0.294, 4.9, 0.3, 10.5], "550 to 600": [5.6, 0.281, 3.6, 0.28, 8.7], "600 to 650": [4.9, 0.288, 3.0, 0.27, 6.0], "650 to 700": [4.2, 0.295, 2.4, 0.27, 4.0], "700 to 750": [3.7, 0.28, 1.8, 0.25, 3.7], "750 to 800": [3.8, 0.235, 1.4, 0.19, 2.6], "800 to 850": [2.5, 0.176, 0.6, 0.13, 1.9], "850 to 900": [1.6, 0.097, 0.2, 0.05, 1.5], "900 to 950": [0.2, 0.011, 0.0, 0.02, 0.2]}}, "dielectric_response": {"method": "Perturbation theory in r²SCAN+rVV10 by our DFT code, on a shifted 2×2×2 mesh, with the ions' part from the harmonic modes at Γ. One soft mode can dominate that part in a cell, so these are medians over every cell.", "known_error": "These weren't themselves checked against measurements. In 356 oxide cells both constants were a median 2% above those of a method in VASP, whose static constant erred by about 25% against measured oxides. That one was 1.6 to 1.8 times too high for five of nine films with much La or Zr, and only 0.4 to 0.6 of the four highest measured constants, those of Nb₂O₅, SrTa₂O₆, LaLuO₃ and a bismuth borate.", "electronic_dielectric_constant": 5.57, "static_dielectric_constant": 23.0, "mean_born_charges_e": {"Al": 2.88, "Hf": 4.8, "N": -3.18, "O": -2.62}}, "run_times": ["r²SCAN+rVV10 relaxation, perturbation theory with a field and Allen–Feldman sums in our DFT code, 6 runs (96 to 101 atoms): 711 to 939 s each on 16 vCPUs (AMD EPYC)."]}